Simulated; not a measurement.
{"formula": "Fe2RhCl8", "space_group": "Cm", "property": "electric field gradients and quadrupole couplings", "method": {"name": "r²SCAN+U+rVV10 (U = 2.5 eV on Fe)", "program": "dft", "known_error": "In our tests on 74 crystals, none a known magnet or with a U, 83 quadrupole couplings lay typically 10% from the measured ones, but small ones can be far off, and in four salts with nearly degenerate d orbitals Fe's Mössbauer splittings were mostly 1.6 to 3 times too large."}, "notes": ["The gradients are for atoms at rest. Vzz is the tensor's principal value of largest size. A coupling is the size of eQVzz/h, for the isotope's tabulated quadrupole moment Q (Stone, IAEA, INDC(NDS)-0833, 2021). A site's number counts its element's sites in the structure's order.", "The gradients are those of the magnetic state, whose order, uneven filling of the orbitals or slight distortion can give a site a gradient or an asymmetry that the structure's symmetry forbids. Where it makes a site's atoms differ, the largest is given. An NQR line leaves out the hyperfine field of that order, which would split it.", "The remaining notes are on the crystal's structure and ground state.", "In our tests on five chlorides and bromides, the gap in r²SCAN with a U was up to 1.5 eV too narrow.", "r²SCAN+U+rVV10 can choose the wrong magnetic order, or give one to a crystal that really has none.", "With a U, an order of the d orbitals can distort a crystal far more than it really does."], "caution": "Some of these results are doubtful; see the notes after them.", "structure": {"cell": {"a": 13.212, "b": 6.887, "c": 5.985, "beta": 90.67}, "sites": [["Fe", "2a", 0, 0, 0], ["Fe", "2a", 0.3186, 0, 0.8626], ["Rh", "2a", 0.1508, 0, 0.4319], ["Cl", "2a", 0.3056, 0, 0.2471], ["Cl", "2a", 0.479, 0, 0.7665], ["Cl", "2a", 0.8428, 0, 0.0888], ["Cl", "2a", 0.9948, 0, 0.6234], ["Cl", "4b", 0.0841, 0.2399, 0.1855], ["Cl", "4b", 0.2177, 0.2341, 0.6716]], "relaxed_in": "r²SCAN+U+rVV10 (U = 2.5 eV on Fe)", "starting_structure": "a calculated one from the Alexandria database"}, "values": {"sites": {"Fe1": {"Vzz_1e21_V_per_m2": 4.54, "asymmetry": 0.65}, "Fe2": {"Vzz_1e21_V_per_m2": 15.1, "asymmetry": 0.65}, "Rh": {"Vzz_1e21_V_per_m2": 0.92, "asymmetry": 0.1}, "Cl1": {"Vzz_1e21_V_per_m2": 20.0, "asymmetry": 0.56, "Vzz_axis": "towards a neighbouring Rh", "isotope": "35Cl", "quadrupole_coupling_size_MHz": 39.5, "highest_NQR_line_MHz": 20.8}, "Cl2": {"Vzz_1e21_V_per_m2": 8.12, "asymmetry": 0.1, "Vzz_axis": "towards a neighbouring Fe", "isotope": "35Cl", "quadrupole_coupling_size_MHz": 16.0, "highest_NQR_line_MHz": 8.04}, "Cl3": {"Vzz_1e21_V_per_m2": 9.36, "asymmetry": 0.05, "Vzz_axis": "towards a neighbouring Fe", "isotope": "35Cl", "quadrupole_coupling_size_MHz": 18.5, "highest_NQR_line_MHz": 9.24}, "Cl4": {"Vzz_1e21_V_per_m2": 15.1, "asymmetry": 0.93, "Vzz_axis": "at 40° to its shortest bond (to Fe)", "isotope": "35Cl", "quadrupole_coupling_size_MHz": 29.9, "highest_NQR_line_MHz": 17.0}, "Cl5": {"Vzz_1e21_V_per_m2": -14.7, "asymmetry": 0.54, "isotope": "35Cl", "quadrupole_coupling_size_MHz": 29.0, "highest_NQR_line_MHz": 15.2}, "Cl6": {"Vzz_1e21_V_per_m2": 18.8, "asymmetry": 0.64, "Vzz_axis": "towards a neighbouring Rh", "isotope": "35Cl", "quadrupole_coupling_size_MHz": 37.1, "highest_NQR_line_MHz": 19.8}}}, "ground_state": {"method": "r²SCAN+U+rVV10", "program": "dft", "energy_above_hull_meV_per_atom": 110, "magnetic_order": "antiferromagnetic", "kind_of_order_is_decided_in_this_method": false}, "notes_on_the_results": {"notes": ["By Löwdin's projections, Cl1's p orbital along the axis of Vzz holds 1.59 electrons, and the two across it 1.92 each on average; Cl4's p orbital along the axis of Vzz holds 1.64 electrons, and the two across it 1.87 each on average; Cl6's p orbital along the axis of Vzz holds 1.58 electrons, and the two across it 1.91 each on average. These counts move charge from anions to cations, so they compare only between sites with like neighbours, and to about 0.03 electron. In our tests such counts followed large changes of a gradient, but not always those of about 10%.", "Where the asymmetry is near 1, Vzz's sign and axis say little.", "The remaining notes are on the crystal's structure and ground state.", "The crystal's relaxation began in space group C2/m with 11 atoms in the primitive cell, and didn't keep that symmetry.", "The magnetic order is undecided, since the lowest states are too close to rank with confidence.", "The electrons with a U may settle in several states, and this is the lowest that a search found in this cell."]}, "run_times": {"this_property": ["r²SCAN+U+rVV10 single point with electric field gradients (22 atoms, 120 k-points, spin-polarised): 4.2 min on 16 vCPUs (Intel Xeon).", "r²SCAN+U+rVV10 single point (22 atoms, 120 k-points, spin-polarised): 3.8 min on 16 vCPUs (Intel Xeon).", "Together these used 2.1 vCPU-hours."]}}